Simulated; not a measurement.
{"formula": "SrLa2YIr", "space_group": "P4/mmm", "property": "orbital make-up of the electronic states", "method": {"name": "r²SCAN, with Löwdin's projections of the states", "program": "our DFT code", "known_error": "In our tests on 61 crystals, our DFT code and VASP agreed within 0.05 eV on a centre and 1 point on a share nine times in ten, but another choice of orbitals often changes a share by 10 to 60% of itself, and typically moves a centre by 0.1 eV, or by 0.3 for an early metal's d and 0.7 for a metal's p."}, "notes": ["Our DFT code projects the states on free atoms' orbitals, made orthogonal by Löwdin's method, and our own script averages over energy, so counts and shares are approximate.", "A shell's centre is the mean energy of the middle 80% of its filled states, over all its element's atoms, and its marks are the means around their 10% and 90% points. Its count includes its share of the bonds, so a formally empty shell has one too.", "Energies are from the Fermi level, and states are counted down to −12 eV, or −17 for La 5d and Y 4d. A shell may have gaps between its marks, so its centre is a mean and needn't be a level. Weight in a distant band can pull a mark far out, and the centre too.", "Densities of states are of both spins, and are converged to about 5%, except beside narrow peaks and in dips. Those at the Fermi level are averaged over about 0.1 eV, so beside a steep edge they take in its tail.", "The rest of the states lies in shells that aren't named, such as most elements' outer s, or in no orbital, as between the atoms. Most metals' empty p shells aren't projected on, so their neighbours' counts and shares take in part of that weight.", "The empty d shell of Sr is projected on for the shares, and not for the counts.", "The d shells of Sr, La and Y are wide enough to take in part of the neighbours' states, so their weight in the filled states and at the Fermi level can be too high.", "The f shell of La is empty in the free atom, so its count is mixed in from other states, and its weight in the filled states and at the Fermi level depends much on the projection.", "These states are calculated without spin–orbit coupling, which would split Ir 5d."], "structure": {"cell": {"a": 5.694, "c": 5.719}, "sites": [["Sr", "1a", 0, 0, 0], ["La", "2e", 0, 0.5, 0.5], ["Y", "1c", 0.5, 0.5, 0], ["Ir", "1d", 0.5, 0.5, 0.5]], "relaxed_in": "r²SCAN", "starting_structure": "a calculated one from the Alexandria database"}, "values": {"filled_shells": {"La 5d": {"electrons_per_atom": 2.3, "centre_eV": -1.76, "lower_mark_eV": -3.6, "upper_mark_eV": -0.2}, "La 4f": {"electrons_per_atom": 0.2, "centre_eV": -1.96, "lower_mark_eV": -3.3, "upper_mark_eV": -0.2}, "Y 4d": {"electrons_per_atom": 1.8, "centre_eV": -1.64, "lower_mark_eV": -3.6, "upper_mark_eV": -0.3}, "Ir 5d": {"electrons_per_atom": 8.0, "centre_eV": -3.13, "lower_mark_eV": -3.6, "upper_mark_eV": -2.2}}, "states_at_the_fermi_level_per_eV_per_atom": 0.98, "mean_states_per_eV_per_atom_in_ranges_from_the_fermi_level": {"−1.5 to 0 eV": 0.78, "−0.3 to 0 eV": 0.78, "0 to 0.3 eV": 1.77, "0 to 1.5 eV": 1.57}, "shares_at_the_fermi_level_percent": {"La 5d": 48, "Y 4d": 18, "Sr 4d": 14, "La 4f": 5, "Ir 5d": 3, "the rest": 12}, "states_at_the_fermi_level_per_eV_per_atom_of_its_element": {"Sr 4d": 0.71, "La 5d": 1.17, "La 4f": 0.11, "Y 4d": 0.88, "Ir 5d": 0.16}}, "ground_state": {"method": "r²SCAN", "program": "our DFT code", "energy_above_hull_meV_per_atom": 85, "magnetic_order": "none"}, "notes_on_the_results": {"notes": ["Within 1.5 eV of the Fermi level the density of states, per eV and atom and averaged over about 0.1 eV, is highest (2.08) at +0.25 eV. Within 1.5 eV of the Fermi level it is lowest (0.44) at the lower end of that range."]}, "run_times": {"this_property": ["Our DFT code, r²SCAN single point with density of states, 2 runs (5 atoms, 6×6×6 k-mesh, 12×12×12 k-mesh for the density of states): 43 to 61 s each on 4 vCPUs.", "Of these, the runs added for the analysis of the shells (methods run: r²SCAN) used 4.1 vCPU-minutes.", "Of these, the runs added for the analysis of the Fermi level (methods run: r²SCAN) used 2.9 vCPU-minutes.", "A calculation may also rest on runs that weren't added for it."]}}